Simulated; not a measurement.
{"formula": "Nb2VSe4", "space_group": "C2/m", "property": "surface energy and work function", "of": {"face": "(4 0 -1)", "terminations": ["Se, with V at 0.13 Å and Nb at 1.14 Å beneath it as cut", "Se, with Nb at 1.14 Å beneath it as cut"]}, "method": {"name": "r²SCAN on a slab", "program": "dft", "known_error": "In our r²SCAN tests on four faces of Fe and Ni, work functions were 0.25 to 1.0 eV too low, and Fe's mean surface energy matched measurement; other magnets' are untested."}, "notes": ["Those differ slightly, which adds to the error of any difference between the runs, and can by itself fail a check.", "The slab was started in the crystal's magnetic order, and no other was tried at the face.", "The surface stress is rough: in our test on one face of a metal, it went from 0.8 to 1.9 N/m with the mesh and the thickness.", "The moments are sizes, for each element's outermost atoms, however deep those lie. Each is within a sphere whose radius is about 0.4 of its atom's shortest bond, so a change in that bond at the face changes the value by that alone.", "The cut isn't flat, but goes round some atoms.", "The cut breaks 7.4 V–Se (2.56 to 2.64 Å), 4.9 Nb–Se (2.87 Å) and 2.5 Nb–V (3.22 Å) bonds per nm², for the two new faces together.", "The slab's two sides differ, so its energy and stress are their means, and any pair of numbers is in the order of the terminations.", "The slab is bare and stoichiometric. A learned potential (PET-OMat) chose its cut and starting positions, from which r²SCAN relaxed it, with its middle held. A reconstruction may have been missed, and no other thickness was tried.", "The remaining notes are on the crystal's structure and ground state.", "Without a U, r²SCAN can turn an insulating sulfide or selenide with moments into a metal, as r²SCAN did GaV₄S₈ in our tests, though most such metals had no gap in HSE06 either.", "r²SCAN can give a metal moments that are too large, or that the real one lacks, and can choose the wrong order."], "caution": "The crystal's structure or ground state is in some doubt; see the notes after the results.", "values": {"mean_surface_energy_J_per_m2": 0.78, "work_function_eV": [3.73, 5.14], "mean_tensile_surface_stress_averaged_over_directions_N_per_m": 0.4, "outer_atoms_move_out_from_slab_middle_A": [{"Se": 0.07}, {"Se": 0.01}], "moment_within_spheres_of_topmost_atoms_μB": [{"V": 2.4}, {"V": 2.13}], "their_moment_within_spheres_in_the_crystal_μB": [{"V": 2.12}, {"V": 2.12}]}, "structure": {"cell": {"a": 13.822, "b": 3.533, "c": 6.338, "beta": 115.88}, "sites": [["Nb", "4i", 0.2563, 0, 0.321], ["V", "2a", 0, 0, 0], ["Se", "4i", 0.1024, 0, 0.447], ["Se", "4i", 0.3632, 0, 0.022]], "relaxed_in": "r²SCAN", "starting_structure": "a calculated one from the Materials Project", "slab": {"atoms": 56, "thickness_A": 13.7, "surface_cell": {"a": 7.07, "b": 11.63, "gamma": 81.1}}}, "ground_state": {"method": "r²SCAN", "program": "dft", "energy_above_hull_meV_per_atom": 16, "magnetic_order": "antiferromagnetic"}, "notes_on_the_results": {"notes": ["Another cut of this face gives 0.88 J/m², as the mean of its two sides.", "The remaining notes are on the crystal's structure and ground state.", "In its magnetic order, a distortion shifts atoms by up to 0.01 Å, which is averaged out in the structure that is given."]}, "run_times": {"this_property": ["The learned potential PET-OMat, first guess at the structure, which DFT may not use (14 atoms): 9 s on 4 vCPUs (AMD EPYC).", "The learned potential PET-OMat, screening and relaxations of candidate slabs, 3 runs (at most 96 atoms): from 60 s (1 face) to 4.9 min (15 faces) on 16 vCPUs, summing to 7.2 min.", "r²SCAN relaxation in a fixed cell, 2 runs (spin-polarised, cell with vacuum, 6 steps): 88 s (28 atoms, 30 k-points) and 5.6 min (56 atoms, 18 k-points) on 16 vCPUs (AMD EPYC).", "r²SCAN relaxation in a fixed cell (56 atoms, 24 k-points, spin-polarised, cell with vacuum, 8 steps): 11 min on 32 vCPUs (AMD EPYC).", "r²SCAN single point, 5 runs (spin-polarised): from 52 s (28 atoms, 64 k-points, cell with vacuum) to 3.1 min (56 atoms, 40 k-points, cell with vacuum) on 16 vCPUs (AMD EPYC), summing to 10 min.", "r²SCAN single point, 2 runs (56 atoms, 40 k-points, spin-polarised, cell with vacuum): 5.8 to 8.5 min each on 32 vCPUs (AMD EPYC).", "r²SCAN relaxation in a fixed cell (56 atoms, 24 k-points, spin-polarised, cell with vacuum, 6 steps): 4.8 h on 16 vCPUs (AMD EPYC).", "Together these used 96 vCPU-hours.", "These runs were for 4 cuts of its faces together."]}}